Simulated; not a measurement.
{"material": "amorphous SiO₂/largely crystalline HfO₂ with an oxide layer of 50% Ge and 50% Rb, at 3.6×10¹⁴ cations/cm²", "family": "thinner and thicker dipole layers between amorphous silica and largely crystalline hafnia", "design": {"dopant": "Rb", "codopant": "Ge", "share": 50, "cations": 4}, "added_cations_1e14_per_cm2": {"Ge": 1.81, "Rb": 1.81}, "method": "Learned potentials made this structure. NEP89 quenched the two films, and PET-MAD relaxed them, and then, with every mass set to 25 u, melted the middle of the stack at 5000 K, held it at 3200 K for 4.5 ps, cooled it to 1400 K in 9 ps and then to 100 K, and relaxed it. r²SCAN at 500 eV (PAW, Γ point, dipole correction) then relaxed it for up to 12 steps, towards 0.12 eV/Å. Atoms tagged 0 stayed where the potentials put them, and those tagged 2 moved as one body. The undoped stacks' and crystalline oxides' values were calculated beforehand in the DFT code, with the same PAW files. A threshold shift is the vacuum step of a blank, which is the same stack with a layer of HfO₂, less this stack's. The blank's layer has as many cations as this one. What HSE06 adds to the blank is taken from a blank with eight. No cell was tested for whether bonds still join the silica to the hafnia.", "check_against_measurements": "At this dose the method failed its check. With La, Al and Y, mean shifts from the blank were 0.165 V off, where predicting no shift gives 0.166, though the three came out in the measured order. From the stack with no layer, which wasn't the check's zero, they were 0.05 V off. The measured values were interpolated or scaled from other doses, and the other elements and quantities are unchecked at this one. No measured shift was compared for Ge. No measured shift was compared for Rb.", "limits": "There is no silicon channel, gate metal or fixed charge, and the layer was put at the interface by hand. The potentials have no explicit long-range electrostatics. PET-MAD's energies favour large dipoles more than r²SCAN's do, so it probably exaggerates differences between layers. The slab's free faces can set its gap. The melt's height is fixed by an assumed volume for each oxide, which the added thickness mostly repeats.", "note": "This is one small glass. Its step scatters from glass to glass by 0.6 to 1.2 V, depending on the layer, so only the mean of many is a prediction. A state's shares are as the DFT code divides it among the atoms, and another division would give other shares.", "zero_of_the_shifts": "The blank only adds HfO₂ to HfO₂, which should shift nothing, yet its vacuum step lies 0.21 ± 0.05 V from that of the stack with no layer, for an unknown cause. So the zero of these shifts is unsure by about that much, and those from the blank were mostly more negative than the measured ones.", "threshold_shift_of_all_cells_V": {"mean": -0.811, "standard_error": 0.086, "cells": 125, "mean_from_the_stack_with_no_layer": -0.596}, "r2SCAN": {"vacuum_step_hafnia_less_silica_eV": -0.502, "slab_gap_eV": 3.735, "highest_filled_state_shares": {"O": 0.96, "Si": 0.0, "Hf": 0.04, "Rb": 0.0, "Ge": 0.0}, "lowest_empty_state_shares": {"O": 0.48, "Si": 0.01, "Hf": 0.23, "Rb": 0.0, "Ge": 0.28}, "threshold_shift_V": -0.768, "largest_force_left_eV_per_angstrom": 0.101, "dopants": {"Ge": {"effective_coordination_number": 3.94, "oxygen_bond_angstrom": 1.767, "share_of_its_oxygens_on_Si": 0.25, "share_of_its_oxygens_on_Hf": 0.75}, "Rb": {"effective_coordination_number": 5.89, "oxygen_bond_angstrom": 2.818, "share_of_its_oxygens_on_Si": 0.62, "share_of_its_oxygens_on_Hf": 0.62}}, "Si_O_Si_bridges": 45, "oxygens_on_one_Si": 7, "O_O_bonds": 0}, "structure_from_the_learned_potentials": {"cell_angstrom": [10.5, 10.5, 28.0], "elements": "O O Si Si O O O O O Si O O O Si Si Si O O Si O Si O O Si O Si O Si O O O O O O O Si Si O Si O Si Si Si O O O Si Si O Si O O O O Si O O Si O O O O O O Si O O O O O Si O Hf O O O O Hf Hf Hf O O O O O Hf O Hf O Hf O O O O Hf Hf O O Hf O O O Hf Hf Hf O O O O Hf O O Hf O O Hf Hf O O O O O O O O Hf O Hf O O O O Hf O O O Hf Hf O Hf O O Hf O O O O Rb Rb Ge O Ge O", "tags": "010111000101001111101011001110110110000000100001010000011011101101010011221212221111212121112222121211121222112221121122122111121112122122211212111111111", "positions_angstrom": [[4.548, 9.423, 6.422], [9.804, 3.423, 9.527], [1.286, 8.733, 9.031], [0.678, 2.624, 9.853], [5.594, 5.021, 13.69], [3.69, 1.329, 11.015], [8.358, 1.677, 8.592], [8.595, 7.397, 7.886], [8.01, 4.345, 7.698], [4.588, 6.499, 10.444], [7.079, 8.586, 5.933], [0.89, 1.693, 11.167], [4.397, 6.359, 8.809], [4.321, 5.8, 7.313], [5.696, 9.023, 12.146], [4.386, 1.427, 12.486], [8.914, 8.419, 10.213], [7.908, 6.756, 12.42], [8.648, 5.472, 11.752], [0.946, 1.65, 8.574], [9.364, 7.175, 9.318], [2.76, 8.645, 8.344], [5.953, 1.521, 9.823], [6.025, 4.321, 12.296], [8.089, 6.135, 5.706], [7.242, 4.876, 6.353], [6.913, 9.641, 11.274], [4.453, 2.158, 9.852], [5.462, 2.707, 12.445], [6.336, 0.711, 5.45], [4.828, 7.996, 11.16], [3.084, 5.993, 10.863], [6.229, 2.314, 7.49], [6.28, 8.311, 13.501], [2.714, 4.108, 12.498], [0.662, 1.818, 6.964], [0.393, 9.435, 6.357], [3.767, 2.085, 8.424], [6.037, 2.273, 5.892], [2.039, 2.406, 6.388], [8.977, 3.139, 8.161], [6.831, 1.205, 8.49], [0.518, 0.137, 11.469], [0.237, 0.528, 6.058], [6.647, 10.227, 7.869], [4.456, 2.57, 5.751], [3.451, 2.866, 7.007], [8.499, 9.393, 11.386], [1.895, 8.942, 5.915], [2.882, 4.378, 10.932], [9.952, 2.892, 6.879], [6.951, 3.549, 5.381], [3.434, 4.455, 7.289], [9.718, 8.455, 5.763], [8.378, 7.651, 6.298], [4.225, 3.702, 10.285], [1.688, 3.87, 10.011], [3.227, 8.516, 6.77], [9.409, 0.198, 11.183], [7.608, 4.201, 11.948], [4.925, 10.378, 12.711], [3.613, 6.975, 6.442], [8.348, 8.725, 15.16], [5.623, 5.49, 11.164], [6.135, 9.835, 6.372], [8.934, 5.864, 10.174], [0.512, 7.299, 9.208], [8.826, 8.942, 12.934], [0.296, 9.447, 7.97], [5.799, 5.492, 6.747], [7.843, 7.719, 13.785], [1.288, 9.574, 10.44], [1.426, 0.13, 21.09], [5.261, 8.884, 20.61], [8.675, 5.805, 17.724], [0.058, 0.134, 22.562], [1.052, 7.001, 18.86], [9.263, 1.88, 22.19], [1.426, 7.13, 21.088], [9.263, 8.878, 22.192], [0.566, 5.224, 16.358], [9.922, 0.591, 15.504], [9.559, 3.262, 17.741], [9.224, 8.682, 17.753], [5.306, 7.133, 22.568], [10.274, 9.299, 14.61], [8.118, 0.13, 22.618], [4.997, 5.234, 18.543], [2.538, 1.88, 20.806], [0.142, 5.1, 18.274], [3.525, 5.984, 17.31], [6.031, 5.249, 16.726], [0.059, 7.133, 22.563], [8.118, 3.631, 22.617], [4.011, 8.879, 22.194], [6.675, 7.13, 21.095], [8.816, 3.79, 15.321], [0.011, 5.386, 20.605], [9.97, 5.426, 14.628], [7.786, 1.88, 20.806], [0.763, 10.101, 12.984], [1.681, 2.047, 16.642], [7.878, 7.556, 16.873], [1.426, 3.63, 21.089], [0.547, 8.881, 18.386], [8.118, 7.129, 22.619], [5.307, 0.132, 22.567], [7.787, 5.381, 20.805], [6.719, 2.304, 16.843], [5.658, 1.912, 18.457], [7.789, 8.88, 20.806], [5.307, 3.632, 22.569], [4.01, 5.38, 22.195], [6.092, 7.108, 18.908], [1.435, 3.679, 18.979], [4.011, 1.879, 22.195], [4.587, 5.512, 15.313], [6.222, 8.646, 16.813], [0.012, 8.884, 20.606], [5.26, 5.385, 20.611], [3.555, 7.256, 15.115], [0.058, 3.632, 22.561], [2.866, 3.631, 22.617], [1.381, 0.172, 18.936], [0.09, 7.324, 14.378], [10.379, 2.437, 15.982], [6.594, 3.831, 18.949], [6.676, 0.129, 21.095], [3.376, 4.029, 15.196], [4.096, 3.347, 18.434], [6.496, 0.114, 18.994], [2.866, 0.13, 22.617], [7.776, 3.984, 17.065], [0.011, 1.885, 20.604], [2.54, 8.88, 20.802], [0.765, 3.312, 14.325], [9.262, 5.38, 22.191], [6.674, 3.631, 21.095], [5.26, 1.886, 20.611], [2.464, 1.922, 18.379], [4.112, 0.707, 18.069], [2.865, 7.13, 22.616], [5.256, 9.046, 18.467], [2.538, 5.38, 20.804], [8.06, 6.443, 14.942], [3.291, 1.671, 13.662], [3.397, 8.55, 17.981], [6.701, 0.404, 15.039], [2.214, 7.691, 12.698], [2.8, 7.558, 16.686], [9.968, 5.158, 12.618], [2.463, 3.203, 13.984], [1.291, 8.542, 16.443]]}, "structure_after_r2SCAN": {"cell_angstrom": [10.5, 10.5, 28.0], "elements": "O O Si Si O O O O O Si O O O Si Si Si O O Si O Si O O Si O Si O Si O O O O O O O Si Si O Si O Si Si Si O O O Si Si O Si O O O O Si O O Si O O O O O O Si O O O O O Si O Hf O O O O Hf Hf Hf O O O O O Hf O Hf O Hf O O O O Hf Hf O O Hf O O O Hf Hf Hf O O O O Hf O O Hf O O Hf Hf O O O O O O O O Hf O Hf O O O O Hf O O O Hf Hf O Hf O O Hf O O O O Rb Rb Ge O Ge O", "tags": "010111000101001111101011001110110110000000100001010000011011101101010011221212221111212121112222121211121222112221121122122111121112122122211212111111111", "positions_angstrom": [[4.548, 9.423, 6.422], [9.81, 3.423, 9.52], [1.286, 8.733, 9.031], [0.687, 2.633, 9.851], [5.592, 4.974, 13.535], [3.687, 1.259, 10.996], [8.358, 1.677, 8.592], [8.595, 7.397, 7.886], [8.01, 4.345, 7.698], [4.624, 6.455, 10.429], [7.079, 8.586, 5.933], [0.885, 1.702, 11.161], [4.397, 6.359, 8.809], [4.321, 5.8, 7.313], [5.716, 8.968, 12.105], [4.4, 1.355, 12.463], [8.921, 8.41, 10.189], [8.017, 6.654, 12.378], [8.679, 5.37, 11.642], [0.946, 1.65, 8.574], [9.367, 7.166, 9.304], [2.76, 8.645, 8.344], [5.953, 1.503, 9.816], [6.05, 4.238, 12.176], [8.089, 6.135, 5.706], [7.242, 4.876, 6.353], [6.902, 9.622, 11.212], [4.448, 2.116, 9.856], [5.494, 2.618, 12.394], [6.336, 0.711, 5.45], [4.842, 7.954, 11.118], [3.141, 5.941, 10.892], [6.229, 2.314, 7.49], [6.319, 8.202, 13.41], [2.721, 4.026, 12.488], [0.662, 1.818, 6.964], [0.393, 9.435, 6.357], [3.767, 2.085, 8.424], [6.037, 2.273, 5.892], [2.039, 2.406, 6.388], [8.977, 3.139, 8.161], [6.831, 1.205, 8.49], [0.495, 0.15, 11.446], [0.237, 0.528, 6.058], [6.647, 10.227, 7.869], [4.456, 2.57, 5.751], [3.451, 2.866, 7.007], [8.49, 9.397, 11.34], [1.895, 8.942, 5.915], [2.894, 4.336, 10.943], [9.952, 2.892, 6.879], [6.951, 3.549, 5.381], [3.434, 4.455, 7.289], [9.718, 8.455, 5.763], [8.378, 7.651, 6.298], [4.244, 3.654, 10.312], [1.718, 3.861, 9.978], [3.227, 8.516, 6.77], [9.391, 0.208, 11.131], [7.63, 4.1, 11.821], [4.934, 10.305, 12.683], [3.613, 6.975, 6.442], [8.382, 8.632, 15.088], [5.709, 5.443, 11.046], [6.135, 9.835, 6.372], [8.917, 5.83, 10.08], [0.512, 7.299, 9.208], [8.797, 8.926, 12.864], [0.296, 9.447, 7.97], [5.799, 5.492, 6.747], [7.897, 7.642, 13.717], [1.282, 9.594, 10.417], [1.429, 0.169, 20.794], [5.264, 8.924, 20.315], [8.654, 5.77, 17.558], [0.06, 0.173, 22.267], [1.048, 7.045, 18.571], [9.266, 1.919, 21.894], [1.428, 7.17, 20.793], [9.266, 8.918, 21.897], [0.574, 5.282, 16.139], [9.861, 0.516, 15.427], [9.526, 3.268, 17.506], [9.132, 8.64, 17.642], [5.309, 7.172, 22.273], [10.29, 9.215, 14.552], [8.121, 0.169, 22.323], [4.976, 5.232, 18.282], [2.541, 1.919, 20.51], [0.107, 5.124, 18.04], [3.516, 6.034, 17.104], [6.014, 5.298, 16.489], [0.061, 7.172, 22.268], [8.12, 3.67, 22.321], [4.013, 8.918, 21.898], [6.677, 7.17, 20.799], [8.825, 3.717, 15.077], [0.014, 5.425, 20.31], [9.977, 5.379, 14.429], [7.789, 1.92, 20.511], [0.748, 10.11, 12.946], [1.692, 2.029, 16.362], [7.748, 7.51, 16.806], [1.428, 3.67, 20.794], [0.469, 8.92, 18.161], [8.12, 7.169, 22.324], [5.309, 0.171, 22.272], [7.79, 5.42, 20.51], [6.688, 2.34, 16.538], [5.659, 1.938, 18.166], [7.791, 8.919, 20.511], [5.309, 3.671, 22.273], [4.013, 5.419, 21.899], [6.192, 7.173, 18.587], [1.423, 3.695, 18.688], [4.014, 1.918, 21.9], [4.55, 5.539, 15.1], [6.123, 8.683, 16.527], [0.014, 8.924, 20.311], [5.263, 5.424, 20.316], [3.438, 7.231, 14.872], [0.06, 3.671, 22.266], [2.868, 3.67, 22.321], [1.357, 0.213, 18.646], [0.031, 7.262, 14.093], [10.329, 2.366, 15.811], [6.594, 3.842, 18.664], [6.678, 0.168, 20.8], [3.405, 4.005, 15.119], [4.093, 3.372, 18.169], [6.499, 0.155, 18.694], [2.869, 0.169, 22.322], [7.759, 4.01, 16.779], [0.014, 1.924, 20.308], [2.542, 8.92, 20.507], [0.757, 3.251, 14.192], [9.265, 5.419, 21.896], [6.677, 3.67, 20.799], [5.262, 1.925, 20.315], [2.459, 1.942, 18.106], [4.112, 0.71, 17.801], [2.868, 7.169, 22.32], [5.186, 9.147, 18.158], [2.541, 5.42, 20.509], [8.051, 6.358, 14.875], [3.315, 1.595, 13.643], [3.32, 8.617, 17.672], [6.922, 0.42, 14.77], [2.203, 7.786, 12.514], [2.713, 7.554, 16.452], [10.024, 4.992, 12.43], [2.469, 3.112, 13.975], [1.181, 8.544, 16.17]]}, "run_times": ["melt and quench of 2 cells with the learned potential PET-MAD, 64 runs (153 atoms): 1,929 to 5,661 s each on 4 vCPUs (AMD EPYC, Intel Xeon).", "r²SCAN relaxation, 128 runs (153 atoms): 96 to 841 s each on 16 vCPUs (AMD EPYC, Intel Xeon).", "HSE06 single point, 4 runs (153 atoms): 446 to 728 s each on 16 vCPUs (AMD EPYC, Intel Xeon)."]}